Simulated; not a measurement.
{"material": "amorphous Sb₂₂As₁₉Se₅₉", "nominal_atomic_percent": {"As": 19.0, "Sb": 22.0, "Se": 59.0}, "how_its_cells_were_made": "A learned potential (a NEP) cooled 6 melts of about 100 atoms (starting temperature 1200 K) at 0.7 K/ps, under 0.3 GPa, and another, PET-MAD, annealed them. VASP, in r²SCAN+rVV10 without spin, then relaxed each glass's atoms and volume at 0 K. The melts were cooled under a load, which was chosen to bring six trial glasses near their measured densities. So fast a quench leaves more disorder than a real glass has, and the composition may really crystallise or unmix.", "cells": 6, "density": {"method": "The volume that VASP's r²SCAN+rVV10 gave after the learned potential's quench.", "known_error": "It was about 4% under the measured density in 32 chalcogenide glasses and films.", "g_per_cm3": 4.87}, "thermal_conductivity": {"method": "Calculated by the harmonic theory of Allen and Feldman, in r²SCAN+rVV10 without spin, by our plane-wave PAW DFT code. That relaxed each cell's atoms again at its volume, to 0.003 eV/Å, and found its force constants by perturbation theory, at 300 eV and Γ. They were interpolated to 4×4×4 wavevectors, with the long-ranged forces of the Born charges. Those forces are left out in cell 3, where the filled and empty levels at that k-point, which may be a defect's, lie within 0.5 eV, and the levels there are smeared by 0.05 eV. A mode's diffusivity sums its couplings to the others by the heat flux, and we gave that sum's delta function a Gaussian's standard deviation of 0.34 to 0.36 meV, which is four spacings of the lower half of the modes. The modes have Bose–Einstein statistics, and the structure is frozen at every temperature. Anharmonicity, the long free paths of sound waves, any electrons' heat and a film's interfaces are left out.", "known_error": "It usually reads low, and it failed its check on changes. For about 35 chalcogenide glasses and films at room temperature, it gave a median of about 0.75 of the measured value, and 0.6 to 1.15 for eight in ten. Most bulk selenides read about 0.7, as did Ge₂Sb₂Te₅, the best-measured film, while one laboratory's films and two Te-rich glasses mostly read high. It followed the changes among bulk Ge–Ga–Se glasses, but among like tellurides it did worse than assuming none. Other temperatures are unchecked, and many such glasses soften or crystallise below 600 K.", "numerical_tests": "In tests on about ten chalcogenide cells, another k-point moved the value at 300 K by up to 4%, and the recommended 500 eV by about 1% at most. Leaving out the Born charges' forces lowered it by 2 to 6%. VASP's force constants, with our own sum, gave 7% more in one cell. Twice the atoms moved GeSe₂'s by −1 ± 3%.", "cautions": ["Some of these results are doubtful; see the notes after them."], "at_300_k_w_per_m_k": 0.16, "its_standard_error_over_the_cells": 0.003, "by_cell_at_300_k_w_per_m_k": {"1": 0.152, "2": 0.161, "3": 0.169, "4": 0.151, "5": 0.163, "6": 0.166}, "thermal_diffusivity_at_300_k_mm2_per_s": 0.12, "by_temperature_w_per_m_k": {"100 K": 0.144, "150 K": 0.153, "200 K": 0.157, "250 K": 0.159, "300 K": 0.16, "400 K": 0.161, "500 K": 0.162, "600 K": 0.162}, "notes_on_the_results": {"cautions": ["In cell 4, some interpolated modes away from Γ are imaginary, and are left out."]}}, "minimum_thermal_conductivity": {"method": "Cahill and Pohl's formula, for comparison, with the speeds of sound from Voigt's averages of VASP's r²SCAN+rVV10 elastic constants. For those a learned potential proposed how the ions follow a strain.", "known_error": "It reads high. For about 35 chalcogenides, the value at 300 K was a median 1.3 times the measured one, and 1.1 to 2.1 for eight in ten. Such cells' Young's moduli average about 14% under the measured ones, so the speeds are probably a little low.", "longitudinal_and_transverse_speeds_km_per_s": [2.22, 1.17], "at_300_k_w_per_m_k": 0.26, "at_high_temperature_w_per_m_k": 0.26}, "thermodynamics": {"method": "Our harmonic sums over the same r²SCAN+rVV10 modes of our DFT code, at constant volume.", "known_error": "They weren't checked against measurements. They leave out anharmonicity, expansion, the glass transition and the configurational entropy.", "heat_capacity_j_per_g_k": {"100 K": 0.211, "150 K": 0.245, "200 K": 0.261, "250 K": 0.269, "300 K": 0.273, "400 K": 0.278, "500 K": 0.28, "600 K": 0.282}, "vibrational_entropy_at_300_k_j_per_k_and_mole_of_atoms": 43.7, "zero_point_energy_mev_per_atom": 23.6}, "vibrations": {"method": "Our sums over the same harmonic r²SCAN+rVV10 modes and Allen–Feldman diffusivities of our DFT code, with the cells pooled. A participation ratio is 1 where all atoms share a mode's energy equally.", "known_error": "They weren't checked against measurements. In four cells of various glasses, VASP's wavenumbers agreed within about 5 cm⁻¹ (root mean square). So small a cell describes the lowest band poorly, and overstates a localised mode's participation ratio.", "columns": ["per cent of the modes", "their mean diffusivity in mm²/s", "per cent of the conductivity at 300 K", "their mean participation ratio at Γ", "per cent of the infrared intensity at Γ, by the Born charges of cells 1, 2, 4, 5 and 6"], "by_wavenumber_per_cm": {"0 to 20": [3.0, 0.461, 11.8, 0.41, 0.4], "20 to 40": [9.7, 0.286, 24.1, 0.49, 2.4], "40 to 60": [11.6, 0.199, 19.9, 0.48, 3.1], "60 to 80": [11.8, 0.145, 14.6, 0.46, 4.6], "80 to 100": [11.1, 0.109, 10.3, 0.41, 6.8], "100 to 120": [8.1, 0.077, 5.3, 0.32, 6.9], "120 to 140": [4.6, 0.038, 1.5, 0.17, 5.2], "140 to 160": [3.1, 0.034, 0.9, 0.12, 8.4], "160 to 180": [4.7, 0.044, 1.7, 0.14, 14.3], "180 to 200": [7.9, 0.058, 3.7, 0.21, 22.0], "200 to 220": [8.5, 0.053, 3.6, 0.24, 12.0], "220 to 240": [7.3, 0.033, 1.9, 0.16, 7.5], "240 to 260": [5.8, 0.017, 0.8, 0.1, 4.4], "260 to 280": [2.8, 0.008, 0.2, 0.06, 1.9], "280 to 300": [0.1, 0.0, 0.0, 0.03, 0.1], "300 to 320": [0.1, 0.0, 0.0, 0.02, 0.1]}}, "dielectric_response": {"method": "Perturbation theory in r²SCAN+rVV10 by our DFT code, on one shifted k-point, with the ions' part from the harmonic modes at Γ. One soft mode can dominate that part in a cell, so these are medians over cells 1, 2, 4, 5 and 6.", "known_error": "These weren't checked against measurements, and defect levels in a quenched cell's gap can inflate them. In 99 chalcogenide cells the electronic constant was a median 6% above that of a method in VASP, and the static one 9%. In cells 2, 4 and 6, the program warned that the k-points may be too few for this response.", "electronic_dielectric_constant": 9.73, "static_dielectric_constant": 20.2, "mean_born_charges_e": {"As": 1.82, "Sb": 3.07, "Se": -1.72}}, "run_times": ["r²SCAN+rVV10 relaxation, perturbation theory with a field and Allen–Feldman sums in our DFT code, 5 runs (98 to 102 atoms): 1,087 to 1,347 s each on 16 vCPUs (AMD EPYC).", "r²SCAN+rVV10 relaxation, perturbation theory and Allen–Feldman sums in our DFT code (98 atoms): 906 s on 16 vCPUs (AMD EPYC)."]}